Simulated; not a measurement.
{"material": "amorphous Sc₀.₇Ca₀.₃O₁.₁₆N₀.₁₃ on GaN", "family": "amorphous insulators on GaN and silicon carbide", "design": {"channel": "GaN", "host": "Sc", "guest": "Ca", "share": 0.3, "nitrogen": 0.1}, "what": "one periodic stack of amorphous Sc₀.₇Ca₀.₃O₁.₁₆N₀.₁₃ and GaN(0001), with two interfaces", "formula": "Ca15Ga120Sc35H18N127O66", "method": "Quenched from the melt with the learned potential PET-MAD, and partly relaxed in r²SCAN with the channel's inner planes held. The barriers use this stack's line-up, HSE06 edges for the channel, and dielectric-dependent PBE0 edges for the vibrating glass. The channel is two mirrored halves, whose backs are capped with hydrogen and face each other across a gap.", "check_against_measurements": {"summary": "Barriers for holes were compared with 18 photoemission values from three groups, mostly of simple oxides on GaN. A change of insulator within one group's values was 0.63 eV off, against 1.03 eV for predicting no change, but among the metal oxides alone it was hardly better than predicting no change. Barriers for electrons failed the same check (1.6 eV off, no better than no change), and oxynitrides, the interface's own dipole and the other properties are unchecked.", "properties": {"barrier for holes": {"bar": "missed, with an error in a change of 0.63 eV, where 0.5 was allowed and predicting no change gives 1.03", "least_change_taken_as_resolved": "0.65 eV"}}, "failed": {"barrier for electrons": "an error in a change of 1.63 eV, against a bar of 0.50 and 1.60 for predicting no change"}}, "known_limit": "Against 12 measured cases on GaN and SiC, ten of this method's conduction edges were within about 0.8 eV, as often high as low. MgO's was about 3 eV too low, and that of an oxide of Al and Ti 1.5 eV too high. So a change in the barrier for electrons between insulators was no better than predicting none.", "caveats": ["By our own rule, a cell is partly crystallised if its cations' strongest Bragg peak is over half a perfect crystal's. Glassy ones have 0.15 to 0.4 of it, and some lie between.", "The hybrid's gaps of these glasses can miss those of real films by about 2 eV either way. Silica's is 9.9 eV against a measured 8.9 (Afanas'ev and Stesmans, 2000), and MgO's barriers on GaN are 2.3 eV for holes and 0.1 for electrons, against a measured 1.2 and 2.8 (Supardan and colleagues, 2019)."], "quench_ps": 14.1, "partly_crystallised": false, "strongest_bragg_peak_of_the_cations": 0.225, "barriers_ev": {"electrons": 0.548, "holes": 0.905}, "r2scan_gap_at_one_k_point_ev": 1.572, "largest_force_left_ev_angstrom": 0.074, "structure_from_learned_potential": {"lattice_angstrom": [[9.567, 5.524, 0.0], [-9.567, 5.524, 0.0], [0.0, 0.0, 47.455]], "sites_fractional": [["Ga", 0.9939, 0.4922, 0.5918], ["Ga", 0.1638, 0.834, 0.59], ["Ga", 0.9979, 0.9988, 0.5919], ["Ga", 0.1661, 0.3365, 0.5927], ["Ga", 0.3355, 0.6629, 0.5929], ["Ga", 0.3324, 0.1665, 0.5914], ["Ga", 0.4941, 0.4968, 0.5934], ["Ga", 0.6647, 0.8334, 0.5922], ["Ga", 0.4954, 0.9952, 0.5908], ["Ga", 0.6633, 0.333, 0.5899], ["Ga", 0.833, 0.6676, 0.5913], ["Ga", 0.8359, 0.1668, 0.5904], ["N", 0.1649, 0.6658, 0.5788], ["N", 0.3321, 0.0001, 0.5776], ["N", 0.1647, 0.1663, 0.5791], ["N", 0.3308, 0.4963, 0.5772], ["N", 0.4996, 0.8327, 0.5777], ["N", 0.4968, 0.3314, 0.5774], ["N", 0.6638, 0.6655, 0.5788], ["N", 0.8326, 0.9982, 0.5779], ["N", 0.6654, 0.1643, 0.5785], ["N", 0.8297, 0.4999, 0.5775], ["N", 0.998, 0.8345, 0.5774], ["N", 0.0001, 0.3294, 0.5768], ["Ga", 0.1667, 0.666, 0.5373], ["Ga", 0.3334, 0.0003, 0.5364], ["Ga", 0.1663, 0.1671, 0.5373], ["Ga", 0.3329, 0.4993, 0.5368], ["Ga", 0.4997, 0.8326, 0.5368], ["Ga", 0.4993, 0.3337, 0.5366], ["Ga", 0.6656, 0.666, 0.5373], ["Ga", 0.8331, 0.9993, 0.5367], ["Ga", 0.6666, 0.1663, 0.5366], ["Ga", 0.8333, 0.5003, 0.5365], ["Ga", 0.9995, 0.8335, 0.5363], ["Ga", 0.0008, 0.333, 0.5363], ["N", 0.0, 0.5, 0.523], ["N", 0.1667, 0.8333, 0.523], ["N", 0.0, 0.0, 0.523], ["N", 0.1667, 0.3333, 0.523], ["N", 0.3333, 0.6667, 0.523], ["N", 0.3333, 0.1667, 0.523], ["N", 0.5, 0.5, 0.523], ["N", 0.6667, 0.8333, 0.523], ["N", 0.5, 0.0, 0.523], ["N", 0.6667, 0.3333, 0.523], ["N", 0.8333, 0.6667, 0.523], ["N", 0.8333, 0.1667, 0.523], ["Ga", 0.0, 0.5, 0.4818], ["Ga", 0.1667, 0.8333, 0.4818], ["Ga", 0.0, 0.0, 0.4818], ["Ga", 0.1667, 0.3333, 0.4818], ["Ga", 0.3333, 0.6667, 0.4818], ["Ga", 0.3333, 0.1667, 0.4818], ["Ga", 0.5, 0.5, 0.4818], ["Ga", 0.6667, 0.8333, 0.4818], ["Ga", 0.5, 0.0, 0.4818], ["Ga", 0.6667, 0.3333, 0.4818], ["Ga", 0.8333, 0.6667, 0.4818], ["Ga", 0.8333, 0.1667, 0.4818], ["N", 0.1667, 0.6667, 0.4683], ["N", 0.3333, 1.0, 0.4683], ["N", 0.1667, 0.1667, 0.4683], ["N", 0.3333, 0.5, 0.4683], ["N", 0.5, 0.8333, 0.4683], ["N", 0.5, 0.3333, 0.4683], ["N", 0.6667, 0.6667, 0.4683], ["N", 0.8333, 1.0, 0.4683], ["N", 0.6667, 0.1667, 0.4683], ["N", 0.8333, 0.5, 0.4683], ["N", 0.0, 0.8333, 0.4683], ["N", 1.0, 0.3333, 0.4683], ["Ga", 0.1667, 0.6667, 0.4271], ["Ga", 0.3333, 1.0, 0.4271], ["Ga", 0.1667, 0.1667, 0.4271], ["Ga", 0.3333, 0.5, 0.4271], ["Ga", 0.5, 0.8333, 0.4271], ["Ga", 0.5, 0.3333, 0.4271], ["Ga", 0.6667, 0.6667, 0.4271], ["Ga", 0.8333, 1.0, 0.4271], ["Ga", 0.6667, 0.1667, 0.4271], ["Ga", 0.8333, 0.5, 0.4271], ["Ga", 0.0, 0.8333, 0.4271], ["Ga", 1.0, 0.3333, 0.4271], ["N", 0.0, 0.5, 0.4136], ["N", 0.1667, 0.8333, 0.4136], ["N", 0.0, 0.0, 0.4136], ["N", 0.1667, 0.3333, 0.4136], ["N", 0.3333, 0.6667, 0.4136], ["N", 0.3333, 0.1667, 0.4136], ["N", 0.5, 0.5, 0.4136], ["N", 0.6667, 0.8333, 0.4136], ["N", 0.5, 0.0, 0.4136], ["N", 0.6667, 0.3333, 0.4136], ["N", 0.8333, 0.6667, 0.4136], ["N", 0.8333, 0.1667, 0.4136], ["Ga", 0.0, 0.5, 0.3723], ["Ga", 0.1667, 0.8333, 0.3723], ["Ga", 0.0, 0.0, 0.3723], ["Ga", 0.1667, 0.3333, 0.3723], ["Ga", 0.3333, 0.6667, 0.3723], ["Ga", 0.3333, 0.1667, 0.3723], ["Ga", 0.5, 0.5, 0.3723], ["Ga", 0.6667, 0.8333, 0.3723], ["Ga", 0.5, 0.0, 0.3723], ["Ga", 0.6667, 0.3333, 0.3723], ["Ga", 0.8333, 0.6667, 0.3723], ["Ga", 0.8333, 0.1667, 0.3723], ["N", 0.1667, 0.6667, 0.3588], ["N", 0.3333, 1.0, 0.3588], ["N", 0.1667, 0.1667, 0.3588], ["N", 0.3333, 0.5, 0.3588], ["N", 0.5, 0.8333, 0.3588], ["N", 0.5, 0.3333, 0.3588], ["N", 0.6667, 0.6667, 0.3588], ["N", 0.8333, 1.0, 0.3588], ["N", 0.6667, 0.1667, 0.3588], ["N", 0.8333, 0.5, 0.3588], ["N", 0.0, 0.8333, 0.3588], ["N", 1.0, 0.3333, 0.3588], ["H", 0.3333, 1.0, 0.3373], ["H", 0.1667, 0.1667, 0.3373], ["H", 0.3333, 0.5, 0.3373], ["H", 0.5, 0.8333, 0.3373], ["H", 0.6667, 0.6667, 0.3373], ["H", 0.6667, 0.1667, 0.3373], ["H", 0.8333, 0.5, 0.3373], ["H", 0.0, 0.8333, 0.3373], ["H", 1.0, 0.3333, 0.3373], ["Ga", 0.9996, 0.5029, 0.0021], ["Ga", 0.1778, 0.8329, 0.9953], ["Ga", 0.0047, 0.0, 0.9986], ["Ga", 0.1693, 0.3394, 0.0012], ["Ga", 0.3367, 0.6664, 0.0023], ["Ga", 0.3357, 0.1713, 0.9988], ["Ga", 0.5079, 0.5067, 0.9998], ["Ga", 0.6706, 0.8371, 0.0011], ["Ga", 0.5064, 0.0024, 0.001], ["Ga", 0.6693, 0.3358, 0.9997], ["Ga", 0.8399, 0.6721, 0.0007], ["Ga", 0.8365, 0.1674, 0.0012], ["N", 0.1691, 0.6678, 0.0141], ["N", 0.3379, 0.0038, 0.0123], ["N", 0.1679, 0.17, 0.0128], ["N", 0.3383, 0.4998, 0.0142], ["N", 0.5031, 0.8349, 0.0144], ["N", 0.5037, 0.3374, 0.0131], ["N", 0.673, 0.6717, 0.014], ["N", 0.8394, 0.0012, 0.014], ["N", 0.6711, 0.1705, 0.0137], ["N", 0.833, 0.5025, 0.0141], ["N", 0.0109, 0.8368, 0.0119], ["N", 0.0016, 0.3359, 0.0141], ["Ga", 0.1669, 0.668, 0.0547], ["Ga", 0.3331, 0.9999, 0.0537], ["Ga", 0.1668, 0.1667, 0.0542], ["Ga", 0.3342, 0.4997, 0.0551], ["Ga", 0.5006, 0.8338, 0.0553], ["Ga", 0.5003, 0.3336, 0.0542], ["Ga", 0.6674, 0.667, 0.0549], ["Ga", 0.8347, 0.9999, 0.0548], ["Ga", 0.6672, 0.1674, 0.0548], ["Ga", 0.8327, 0.5002, 0.055], ["Ga", 0.0026, 0.8344, 0.0537], ["Ga", 0.0003, 0.3336, 0.0551], ["N", 0.0, 0.5, 0.0682], ["N", 0.1667, 0.8333, 0.0682], ["N", 0.0, 0.0, 0.0682], ["N", 0.1667, 0.3333, 0.0682], ["N", 0.3333, 0.6667, 0.0682], ["N", 0.3333, 0.1667, 0.0682], ["N", 0.5, 0.5, 0.0682], ["N", 0.6667, 0.8333, 0.0682], ["N", 0.5, 0.0, 0.0682], ["N", 0.6667, 0.3333, 0.0682], ["N", 0.8333, 0.6667, 0.0682], ["N", 0.8333, 0.1667, 0.0682], ["Ga", 0.0, 0.5, 0.1095], ["Ga", 0.1667, 0.8333, 0.1095], ["Ga", 0.0, 0.0, 0.1095], ["Ga", 0.1667, 0.3333, 0.1095], ["Ga", 0.3333, 0.6667, 0.1095], ["Ga", 0.3333, 0.1667, 0.1095], ["Ga", 0.5, 0.5, 0.1095], ["Ga", 0.6667, 0.8333, 0.1095], ["Ga", 0.5, 0.0, 0.1095], ["Ga", 0.6667, 0.3333, 0.1095], ["Ga", 0.8333, 0.6667, 0.1095], ["Ga", 0.8333, 0.1667, 0.1095], ["N", 0.1667, 0.6667, 0.1229], ["N", 0.3333, 1.0, 0.1229], ["N", 0.1667, 0.1667, 0.1229], ["N", 0.3333, 0.5, 0.1229], ["N", 0.5, 0.8333, 0.1229], ["N", 0.5, 0.3333, 0.1229], ["N", 0.6667, 0.6667, 0.1229], ["N", 0.8333, 1.0, 0.1229], ["N", 0.6667, 0.1667, 0.1229], ["N", 0.8333, 0.5, 0.1229], ["N", 0.0, 0.8333, 0.1229], ["N", 1.0, 0.3333, 0.1229], ["Ga", 0.1667, 0.6667, 0.1642], ["Ga", 0.3333, 1.0, 0.1642], ["Ga", 0.1667, 0.1667, 0.1642], ["Ga", 0.3333, 0.5, 0.1642], ["Ga", 0.5, 0.8333, 0.1642], ["Ga", 0.5, 0.3333, 0.1642], ["Ga", 0.6667, 0.6667, 0.1642], ["Ga", 0.8333, 1.0, 0.1642], ["Ga", 0.6667, 0.1667, 0.1642], ["Ga", 0.8333, 0.5, 0.1642], ["Ga", 0.0, 0.8333, 0.1642], ["Ga", 1.0, 0.3333, 0.1642], ["N", 0.0, 0.5, 0.1777], ["N", 0.1667, 0.8333, 0.1777], ["N", 0.0, 0.0, 0.1777], ["N", 0.1667, 0.3333, 0.1777], ["N", 0.3333, 0.6667, 0.1777], ["N", 0.3333, 0.1667, 0.1777], ["N", 0.5, 0.5, 0.1777], ["N", 0.6667, 0.8333, 0.1777], ["N", 0.5, 0.0, 0.1777], ["N", 0.6667, 0.3333, 0.1777], ["N", 0.8333, 0.6667, 0.1777], ["N", 0.8333, 0.1667, 0.1777], ["Ga", 0.0, 0.5, 0.2189], ["Ga", 0.1667, 0.8333, 0.2189], ["Ga", 0.0, 0.0, 0.2189], ["Ga", 0.1667, 0.3333, 0.2189], ["Ga", 0.3333, 0.6667, 0.2189], ["Ga", 0.3333, 0.1667, 0.2189], ["Ga", 0.5, 0.5, 0.2189], ["Ga", 0.6667, 0.8333, 0.2189], ["Ga", 0.5, 0.0, 0.2189], ["Ga", 0.6667, 0.3333, 0.2189], ["Ga", 0.8333, 0.6667, 0.2189], ["Ga", 0.8333, 0.1667, 0.2189], ["N", 0.1667, 0.6667, 0.2324], ["N", 0.3333, 1.0, 0.2324], ["N", 0.1667, 0.1667, 0.2324], ["N", 0.3333, 0.5, 0.2324], ["N", 0.5, 0.8333, 0.2324], ["N", 0.5, 0.3333, 0.2324], ["N", 0.6667, 0.6667, 0.2324], ["N", 0.8333, 1.0, 0.2324], ["N", 0.6667, 0.1667, 0.2324], ["N", 0.8333, 0.5, 0.2324], ["N", 0.0, 0.8333, 0.2324], ["N", 1.0, 0.3333, 0.2324], ["H", 0.3333, 1.0, 0.2539], ["H", 0.1667, 0.1667, 0.2539], ["H", 0.3333, 0.5, 0.2539], ["H", 0.5, 0.8333, 0.2539], ["H", 0.6667, 0.6667, 0.2539], ["H", 0.6667, 0.1667, 0.2539], ["H", 0.8333, 0.5, 0.2539], ["H", 0.0, 0.8333, 0.2539], ["H", 1.0, 0.3333, 0.2539], ["O", 0.8508, 0.6851, 0.6306], ["O", 0.1402, 0.5101, 0.6818], ["Sc", 0.5838, 0.2593, 0.7694], ["O", 0.6712, 0.641, 0.7353], ["O", 0.9856, 0.5042, 0.9631], ["O", 0.6248, 0.9581, 0.8012], ["Ca", 0.6595, 0.6627, 0.6528], ["O", 0.2613, 0.0309, 0.8481], ["O", 0.702, 0.5434, 0.913], ["O", 0.0175, 0.0102, 0.9589], ["Ca", 0.3952, 0.8903, 0.8093], ["O", 0.1569, 0.804, 0.8837], ["Sc", 0.6008, 0.5417, 0.7731], ["O", 0.4825, 0.1447, 0.6792], ["O", 0.7341, 0.4694, 0.7797], ["Ca", 0.9357, 0.4838, 0.7601], ["Ca", 0.1565, 0.6559, 0.6443], ["O", 0.4862, 0.9962, 0.6309], ["Ca", 0.3444, 0.4624, 0.8314], ["Sc", 0.2365, 0.1596, 0.878], ["Sc", 0.8467, 0.9911, 0.8801], ["Sc", 0.4968, 0.4787, 0.7108], ["O", 0.3292, 0.0927, 0.9038], ["O", 0.6436, 0.3136, 0.6295], ["Sc", 0.0299, 0.3168, 0.8863], ["N", 0.9767, 0.4587, 0.6298], ["O", 0.1604, 0.3274, 0.633], ["O", 0.705, 0.6841, 0.8031], ["Sc", 0.3372, 0.1578, 0.7066], ["Sc", 0.8372, 0.6653, 0.7101], ["O", 0.5389, 0.1119, 0.8451], ["Sc", 0.6029, 0.7706, 0.8196], ["O", 0.813, 0.996, 0.743], ["O", 0.0403, 0.4814, 0.9064], ["O", 0.3933, 0.4698, 0.7513], ["O", 0.1864, 0.0945, 0.7413], ["Sc", 0.6835, 0.6854, 0.9398], ["O", 0.5265, 0.5359, 0.9611], ["Ca", 0.6485, 0.5404, 0.868], ["Ca", 0.4941, 0.1561, 0.9387], ["N", 0.3939, 0.0893, 0.7871], ["O", 0.9881, 0.6757, 0.6814], ["O", 0.5362, 0.0005, 0.9619], ["Ca", 0.8235, 0.4906, 0.6543], ["O", 0.6782, 0.8506, 0.6314], ["Sc", 0.3314, 0.4975, 0.6559], ["O", 0.6946, 0.8339, 0.9068], ["O", 0.9989, 0.1571, 0.6772], ["O", 0.8681, 0.6608, 0.8504], ["Sc", 0.7134, 0.1019, 0.8349], ["Sc", 0.0177, 0.3774, 0.8201], ["O", 0.9022, 0.1941, 0.8563], ["Ca", 0.1452, 0.8996, 0.7665], ["Sc", 0.7635, 0.0858, 0.7718], ["Sc", 0.0565, 0.8477, 0.8523], ["Sc", 0.3236, 0.9865, 0.6552], ["O", 0.1787, 0.6055, 0.7453], ["Ca", 0.3523, 0.3697, 0.9379], ["O", 0.4903, 0.6378, 0.6874], ["Ca", 0.4859, 0.8225, 0.6594], ["O", 0.9873, 0.5266, 0.8063], ["N", 0.4848, 0.2925, 0.7373], ["Sc", 0.6962, 0.9985, 0.9376], ["Sc", 0.0016, 0.8357, 0.6554], ["O", 0.5244, 0.6443, 0.8554], ["Ca", 0.657, 0.8231, 0.715], ["Sc", 0.328, 0.2594, 0.7646], ["Sc", 0.016, 0.1712, 0.943], ["Sc", 0.8217, 0.503, 0.9409], ["Sc", 0.2822, 0.5443, 0.7695], ["N", 0.2143, 0.8256, 0.9563], ["O", 0.3285, 0.6683, 0.9081], ["O", 0.1681, 0.3853, 0.7957], ["Sc", 0.6661, 0.1629, 0.6473], ["O", 0.1603, 0.8515, 0.6298], ["O", 0.5153, 0.9592, 0.9067], ["O", 0.0217, 0.9834, 0.8758], ["O", 0.6673, 0.5052, 0.6862], ["Sc", 0.9935, 0.3372, 0.6581], ["O", 0.1599, 0.3582, 0.9607], ["Ca", 0.6574, 0.1638, 0.7082], ["O", 0.1611, 0.2603, 0.9054], ["O", 0.9845, 0.6957, 0.7386], ["Sc", 0.1649, 0.1703, 0.6549], ["O", 0.8361, 0.6697, 0.9609], ["O", 0.8031, 0.2959, 0.6765], ["O", 0.9955, 0.9968, 0.6324], ["O", 0.8472, 0.8361, 0.687], ["O", 0.6775, 0.3401, 0.9602], ["O", 0.7267, 0.2217, 0.7519], ["O", 0.3349, 0.6515, 0.9638], ["O", 0.1694, 0.0093, 0.6794], ["Sc", 0.8765, 0.634, 0.8096], ["Sc", 0.3798, 0.8234, 0.9415], ["Sc", 0.8293, 0.0032, 0.6554], ["O", 0.2954, 0.8241, 0.6828], ["Sc", 0.4192, 0.1884, 0.8255], ["N", 0.3444, 0.6489, 0.6313], ["O", 0.1483, 0.4599, 0.8556], ["O", 0.8757, 0.1247, 0.9108], ["O", 0.3406, 0.1923, 0.9605], ["O", 0.6761, 0.8432, 0.962], ["Sc", 0.1525, 0.533, 0.9435], ["Ca", 0.9968, 0.0419, 0.7152], ["Ca", 0.1248, 0.9242, 0.9292], ["O", 0.8422, 0.2204, 0.8036], ["O", 0.3952, 0.3176, 0.8578], ["O", 0.4172, 0.6711, 0.7991], ["O", 0.3705, 0.8035, 0.856], ["N", 0.483, 0.4759, 0.6324], ["N", 0.3396, 0.3144, 0.684], ["Sc", 0.1907, 0.6414, 0.8784], ["O", 0.8451, 0.1504, 0.9627], ["O", 0.6839, 0.9217, 0.8533], ["Sc", 0.4889, 0.3246, 0.6532], ["O", 0.3253, 0.1563, 0.6315], ["Sc", 0.5167, 0.7867, 0.8821], ["Sc", 0.3783, 0.9757, 0.8757], ["Sc", 0.1472, 0.6634, 0.7057], ["O", 0.0519, 0.8202, 0.8092], ["O", 0.8282, 0.152, 0.6304], ["O", 0.4574, 0.3642, 0.7992], ["O", 0.6753, 0.9959, 0.6819]]}, "structure_after_r2scan": {"lattice_angstrom": [[9.567, 5.524, 0.0], [-9.567, 5.524, 0.0], [0.0, 0.0, 47.455]], "sites_fractional": [["Ga", 0.9916, 0.4907, 0.5918], ["Ga", 0.1634, 0.8351, 0.5901], ["Ga", 0.9976, 0.998, 0.5917], ["Ga", 0.1655, 0.3352, 0.592], ["Ga", 0.3346, 0.6616, 0.5918], ["Ga", 0.3321, 0.1659, 0.5917], ["Ga", 0.4935, 0.4951, 0.593], ["Ga", 0.6645, 0.8328, 0.5912], ["Ga", 0.4949, 0.9958, 0.5907], ["Ga", 0.6627, 0.3324, 0.5904], ["Ga", 0.8328, 0.6667, 0.5916], ["Ga", 0.8343, 0.1661, 0.59], ["N", 0.1634, 0.6658, 0.5789], ["N", 0.3313, 1.0, 0.5777], ["N", 0.1646, 0.1653, 0.579], ["N", 0.3304, 0.4949, 0.5768], ["N", 0.4994, 0.8333, 0.5775], ["N", 0.4963, 0.3298, 0.5775], ["N", 0.664, 0.6647, 0.5788], ["N", 0.8329, 0.9985, 0.5778], ["N", 0.6647, 0.1645, 0.5783], ["N", 0.8282, 0.499, 0.5776], ["N", 0.9972, 0.8335, 0.5775], ["N", 0.9993, 0.329, 0.5768], ["Ga", 0.1664, 0.6663, 0.5374], ["Ga", 0.3332, 0.0004, 0.5364], ["Ga", 0.1665, 0.1671, 0.5372], ["Ga", 0.3331, 0.4991, 0.5365], ["Ga", 0.4998, 0.833, 0.5366], ["Ga", 0.4993, 0.3334, 0.5367], ["Ga", 0.6659, 0.6658, 0.5373], ["Ga", 0.8334, 0.9996, 0.5366], ["Ga", 0.6664, 0.1665, 0.5367], ["Ga", 0.8329, 0.5003, 0.5367], ["Ga", 0.9993, 0.8333, 0.5364], ["Ga", 0.0008, 0.3332, 0.5363], ["N", 0.0, 0.5, 0.523], ["N", 0.1667, 0.8333, 0.523], ["N", 0.0, 0.0, 0.523], ["N", 0.1667, 0.3333, 0.523], ["N", 0.3333, 0.6667, 0.523], ["N", 0.3333, 0.1667, 0.523], ["N", 0.5, 0.5, 0.523], ["N", 0.6667, 0.8333, 0.523], ["N", 0.5, 0.0, 0.523], ["N", 0.6667, 0.3333, 0.523], ["N", 0.8333, 0.6667, 0.523], ["N", 0.8333, 0.1667, 0.523], ["Ga", 0.0, 0.5, 0.4818], ["Ga", 0.1667, 0.8333, 0.4818], ["Ga", 0.0, 0.0, 0.4818], ["Ga", 0.1667, 0.3333, 0.4818], ["Ga", 0.3333, 0.6667, 0.4818], ["Ga", 0.3333, 0.1667, 0.4818], ["Ga", 0.5, 0.5, 0.4818], ["Ga", 0.6667, 0.8333, 0.4818], ["Ga", 0.5, 0.0, 0.4818], ["Ga", 0.6667, 0.3333, 0.4818], ["Ga", 0.8333, 0.6667, 0.4818], ["Ga", 0.8333, 0.1667, 0.4818], ["N", 0.1667, 0.6667, 0.4683], ["N", 0.3333, 1.0, 0.4683], ["N", 0.1667, 0.1667, 0.4683], ["N", 0.3333, 0.5, 0.4683], ["N", 0.5, 0.8333, 0.4683], ["N", 0.5, 0.3333, 0.4683], ["N", 0.6667, 0.6667, 0.4683], ["N", 0.8333, 1.0, 0.4683], ["N", 0.6667, 0.1667, 0.4683], ["N", 0.8333, 0.5, 0.4683], ["N", 0.0, 0.8333, 0.4683], ["N", 1.0, 0.3333, 0.4683], ["Ga", 0.1667, 0.6667, 0.4271], ["Ga", 0.3333, 1.0, 0.4271], ["Ga", 0.1667, 0.1667, 0.4271], ["Ga", 0.3333, 0.5, 0.4271], ["Ga", 0.5, 0.8333, 0.4271], ["Ga", 0.5, 0.3333, 0.4271], ["Ga", 0.6667, 0.6667, 0.4271], ["Ga", 0.8333, 1.0, 0.4271], ["Ga", 0.6667, 0.1667, 0.4271], ["Ga", 0.8333, 0.5, 0.4271], ["Ga", 0.0, 0.8333, 0.4271], ["Ga", 1.0, 0.3333, 0.4271], ["N", 0.0, 0.5, 0.4136], ["N", 0.1667, 0.8333, 0.4136], ["N", 0.0, 0.0, 0.4136], ["N", 0.1667, 0.3333, 0.4136], ["N", 0.3333, 0.6667, 0.4136], ["N", 0.3333, 0.1667, 0.4136], ["N", 0.5, 0.5, 0.4136], ["N", 0.6667, 0.8333, 0.4136], ["N", 0.5, 0.0, 0.4136], ["N", 0.6667, 0.3333, 0.4136], ["N", 0.8333, 0.6667, 0.4136], ["N", 0.8333, 0.1667, 0.4136], ["Ga", 0.0, 0.5, 0.3723], ["Ga", 0.1667, 0.8333, 0.3723], ["Ga", 0.0, 0.0, 0.3723], ["Ga", 0.1667, 0.3333, 0.3723], ["Ga", 0.3333, 0.6667, 0.3723], ["Ga", 0.3333, 0.1667, 0.3723], ["Ga", 0.5, 0.5, 0.3723], ["Ga", 0.6667, 0.8333, 0.3723], ["Ga", 0.5, 0.0, 0.3723], ["Ga", 0.6667, 0.3333, 0.3723], ["Ga", 0.8333, 0.6667, 0.3723], ["Ga", 0.8333, 0.1667, 0.3723], ["N", 0.1667, 0.6667, 0.3588], ["N", 0.3333, 1.0, 0.3588], ["N", 0.1667, 0.1667, 0.3588], ["N", 0.3333, 0.5, 0.3588], ["N", 0.5, 0.8333, 0.3588], ["N", 0.5, 0.3333, 0.3588], ["N", 0.6667, 0.6667, 0.3588], ["N", 0.8333, 1.0, 0.3588], ["N", 0.6667, 0.1667, 0.3588], ["N", 0.8333, 0.5, 0.3588], ["N", 0.0, 0.8333, 0.3588], ["N", 1.0, 0.3333, 0.3588], ["H", 0.3333, 1.0, 0.3373], ["H", 0.1667, 0.1667, 0.3373], ["H", 0.3333, 0.5, 0.3373], ["H", 0.5, 0.8333, 0.3373], ["H", 0.6667, 0.6667, 0.3373], ["H", 0.6667, 0.1667, 0.3373], ["H", 0.8333, 0.5, 0.3373], ["H", 0.0, 0.8333, 0.3373], ["H", 1.0, 0.3333, 0.3373], ["Ga", 0.9989, 0.5034, 0.0017], ["Ga", 0.1763, 0.8353, 0.9954], ["Ga", 0.0026, 1.0, 0.9986], ["Ga", 0.1673, 0.3379, 0.0011], ["Ga", 0.3337, 0.6653, 0.0021], ["Ga", 0.3343, 0.1713, 0.9992], ["Ga", 0.5053, 0.5051, 0.9995], ["Ga", 0.6698, 0.8358, 0.0013], ["Ga", 0.5045, 0.0007, 0.0011], ["Ga", 0.6677, 0.3346, 0.9991], ["Ga", 0.8385, 0.671, 0.9999], ["Ga", 0.8346, 0.1666, 0.0014], ["N", 0.1676, 0.6687, 0.0139], ["N", 0.3377, 0.0044, 0.0125], ["N", 0.166, 0.1692, 0.0129], ["N", 0.3365, 0.4994, 0.0139], ["N", 0.5016, 0.8331, 0.0142], ["N", 0.5034, 0.3374, 0.013], ["N", 0.6716, 0.6697, 0.0137], ["N", 0.8379, 0.0007, 0.0141], ["N", 0.6692, 0.1696, 0.0136], ["N", 0.8316, 0.5017, 0.0136], ["N", 0.008, 0.8362, 0.0117], ["N", 0.0003, 0.3359, 0.0139], ["Ga", 0.1666, 0.668, 0.0546], ["Ga", 0.3331, 0.0001, 0.0539], ["Ga", 0.1664, 0.1666, 0.0543], ["Ga", 0.334, 0.4996, 0.055], ["Ga", 0.5003, 0.8335, 0.0552], ["Ga", 0.5005, 0.3338, 0.0542], ["Ga", 0.6674, 0.6667, 0.0547], ["Ga", 0.8346, 0.9999, 0.0549], ["Ga", 0.6668, 0.1674, 0.0548], ["Ga", 0.8324, 0.5001, 0.0547], ["Ga", 0.002, 0.834, 0.0536], ["Ga", 0.0002, 0.3338, 0.055], ["N", 0.0, 0.5, 0.0682], ["N", 0.1667, 0.8333, 0.0682], ["N", 0.0, 0.0, 0.0682], ["N", 0.1667, 0.3333, 0.0682], ["N", 0.3333, 0.6667, 0.0682], ["N", 0.3333, 0.1667, 0.0682], ["N", 0.5, 0.5, 0.0682], ["N", 0.6667, 0.8333, 0.0682], ["N", 0.5, 0.0, 0.0682], ["N", 0.6667, 0.3333, 0.0682], ["N", 0.8333, 0.6667, 0.0682], ["N", 0.8333, 0.1667, 0.0682], ["Ga", 0.0, 0.5, 0.1095], ["Ga", 0.1667, 0.8333, 0.1095], ["Ga", 0.0, 0.0, 0.1095], ["Ga", 0.1667, 0.3333, 0.1095], ["Ga", 0.3333, 0.6667, 0.1095], ["Ga", 0.3333, 0.1667, 0.1095], ["Ga", 0.5, 0.5, 0.1095], ["Ga", 0.6667, 0.8333, 0.1095], ["Ga", 0.5, 0.0, 0.1095], ["Ga", 0.6667, 0.3333, 0.1095], ["Ga", 0.8333, 0.6667, 0.1095], ["Ga", 0.8333, 0.1667, 0.1095], ["N", 0.1667, 0.6667, 0.1229], ["N", 0.3333, 1.0, 0.1229], ["N", 0.1667, 0.1667, 0.1229], ["N", 0.3333, 0.5, 0.1229], ["N", 0.5, 0.8333, 0.1229], ["N", 0.5, 0.3333, 0.1229], ["N", 0.6667, 0.6667, 0.1229], ["N", 0.8333, 1.0, 0.1229], ["N", 0.6667, 0.1667, 0.1229], ["N", 0.8333, 0.5, 0.1229], ["N", 0.0, 0.8333, 0.1229], ["N", 1.0, 0.3333, 0.1229], ["Ga", 0.1667, 0.6667, 0.1642], ["Ga", 0.3333, 1.0, 0.1642], ["Ga", 0.1667, 0.1667, 0.1642], ["Ga", 0.3333, 0.5, 0.1642], ["Ga", 0.5, 0.8333, 0.1642], ["Ga", 0.5, 0.3333, 0.1642], ["Ga", 0.6667, 0.6667, 0.1642], ["Ga", 0.8333, 1.0, 0.1642], ["Ga", 0.6667, 0.1667, 0.1642], ["Ga", 0.8333, 0.5, 0.1642], ["Ga", 0.0, 0.8333, 0.1642], ["Ga", 1.0, 0.3333, 0.1642], ["N", 0.0, 0.5, 0.1777], ["N", 0.1667, 0.8333, 0.1777], ["N", 0.0, 0.0, 0.1777], ["N", 0.1667, 0.3333, 0.1777], ["N", 0.3333, 0.6667, 0.1777], ["N", 0.3333, 0.1667, 0.1777], ["N", 0.5, 0.5, 0.1777], ["N", 0.6667, 0.8333, 0.1777], ["N", 0.5, 0.0, 0.1777], ["N", 0.6667, 0.3333, 0.1777], ["N", 0.8333, 0.6667, 0.1777], ["N", 0.8333, 0.1667, 0.1777], ["Ga", 0.0, 0.5, 0.2189], ["Ga", 0.1667, 0.8333, 0.2189], ["Ga", 0.0, 0.0, 0.2189], ["Ga", 0.1667, 0.3333, 0.2189], ["Ga", 0.3333, 0.6667, 0.2189], ["Ga", 0.3333, 0.1667, 0.2189], ["Ga", 0.5, 0.5, 0.2189], ["Ga", 0.6667, 0.8333, 0.2189], ["Ga", 0.5, 0.0, 0.2189], ["Ga", 0.6667, 0.3333, 0.2189], ["Ga", 0.8333, 0.6667, 0.2189], ["Ga", 0.8333, 0.1667, 0.2189], ["N", 0.1667, 0.6667, 0.2324], ["N", 0.3333, 1.0, 0.2324], ["N", 0.1667, 0.1667, 0.2324], ["N", 0.3333, 0.5, 0.2324], ["N", 0.5, 0.8333, 0.2324], ["N", 0.5, 0.3333, 0.2324], ["N", 0.6667, 0.6667, 0.2324], ["N", 0.8333, 1.0, 0.2324], ["N", 0.6667, 0.1667, 0.2324], ["N", 0.8333, 0.5, 0.2324], ["N", 0.0, 0.8333, 0.2324], ["N", 1.0, 0.3333, 0.2324], ["H", 0.3333, 1.0, 0.2539], ["H", 0.1667, 0.1667, 0.2539], ["H", 0.3333, 0.5, 0.2539], ["H", 0.5, 0.8333, 0.2539], ["H", 0.6667, 0.6667, 0.2539], ["H", 0.6667, 0.1667, 0.2539], ["H", 0.8333, 0.5, 0.2539], ["H", 0.0, 0.8333, 0.2539], ["H", 1.0, 0.3333, 0.2539], ["O", 0.8514, 0.6838, 0.6311], ["O", 0.1438, 0.5081, 0.6799], ["Sc", 0.5537, 0.2595, 0.7696], ["O", 0.6555, 0.6457, 0.7345], ["O", 0.9856, 0.5058, 0.9626], ["O", 0.6056, 0.9548, 0.8012], ["Ca", 0.6571, 0.6618, 0.6521], ["O", 0.2383, 0.0231, 0.848], ["O", 0.6943, 0.5377, 0.9127], ["O", 0.012, 0.0107, 0.9588], ["Ca", 0.3749, 0.8848, 0.8101], ["O", 0.1362, 0.7972, 0.8839], ["Sc", 0.5829, 0.5433, 0.7718], ["O", 0.4802, 0.1446, 0.6813], ["O", 0.7113, 0.4682, 0.7803], ["Ca", 0.9109, 0.4878, 0.7591], ["Ca", 0.1558, 0.6565, 0.6427], ["O", 0.4842, 0.9987, 0.6307], ["Ca", 0.3254, 0.4584, 0.8314], ["Sc", 0.2159, 0.1533, 0.878], ["Sc", 0.8242, 0.9837, 0.8801], ["Sc", 0.4872, 0.4825, 0.7101], ["O", 0.3122, 0.0903, 0.9037], ["O", 0.6435, 0.3131, 0.6301], ["Sc", 0.0082, 0.3091, 0.8859], ["N", 0.9726, 0.4592, 0.6297], ["O", 0.157, 0.3242, 0.6321], ["O", 0.6859, 0.6873, 0.8017], ["Sc", 0.3296, 0.1619, 0.7077], ["Sc", 0.8269, 0.6703, 0.7112], ["O", 0.5158, 0.1044, 0.845], ["Sc", 0.5815, 0.7673, 0.8198], ["O", 0.7859, 0.0171, 0.7388], ["O", 0.0165, 0.4726, 0.9063], ["O", 0.376, 0.4864, 0.7506], ["O", 0.1694, 0.1038, 0.7417], ["Sc", 0.6759, 0.6779, 0.9398], ["O", 0.5167, 0.5307, 0.9606], ["Ca", 0.6327, 0.5356, 0.8683], ["Ca", 0.4798, 0.1458, 0.9389], ["N", 0.3751, 0.0794, 0.7872], ["O", 0.9853, 0.6748, 0.684], ["O", 0.5289, 0.993, 0.9618], ["Ca", 0.8218, 0.4899, 0.656], ["O", 0.6773, 0.8486, 0.6302], ["Sc", 0.3275, 0.497, 0.6548], ["O", 0.6741, 0.826, 0.9069], ["O", 0.9952, 0.1565, 0.6762], ["O", 0.8464, 0.6546, 0.8492], ["Sc", 0.6924, 0.0965, 0.8351], ["Sc", 0.0024, 0.3773, 0.8185], ["O", 0.8777, 0.1829, 0.8568], ["Ca", 0.1261, 0.9066, 0.7674], ["Sc", 0.7379, 0.0884, 0.7717], ["Sc", 0.0341, 0.8417, 0.8526], ["Sc", 0.324, 0.989, 0.6561], ["O", 0.154, 0.6053, 0.7444], ["Ca", 0.3446, 0.3616, 0.9372], ["O", 0.4853, 0.6407, 0.6854], ["Ca", 0.4838, 0.8217, 0.6567], ["O", 0.9722, 0.5262, 0.8048], ["N", 0.4633, 0.3086, 0.7384], ["Sc", 0.688, 0.9908, 0.9388], ["Sc", 0.0014, 0.8358, 0.656], ["O", 0.5055, 0.6376, 0.8553], ["Ca", 0.6446, 0.8246, 0.7131], ["Sc", 0.2999, 0.2793, 0.7641], ["Sc", 0.0064, 0.1685, 0.9427], ["Sc", 0.8184, 0.4965, 0.9398], ["Sc", 0.2611, 0.5515, 0.7698], ["N", 0.213, 0.8404, 0.9565], ["O", 0.3057, 0.6573, 0.9081], ["O", 0.1536, 0.3805, 0.7938], ["Sc", 0.664, 0.1606, 0.6484], ["O", 0.1593, 0.8536, 0.6301], ["O", 0.4921, 0.9511, 0.9059], ["O", 0.0007, 0.9774, 0.8762], ["O", 0.6605, 0.5059, 0.6864], ["Sc", 0.9911, 0.3355, 0.6572], ["O", 0.1547, 0.353, 0.9606], ["Ca", 0.6664, 0.1538, 0.7088], ["O", 0.1461, 0.2607, 0.9049], ["O", 0.9491, 0.7048, 0.7444], ["Sc", 0.1637, 0.1699, 0.6546], ["O", 0.8332, 0.6655, 0.9599], ["O", 0.8044, 0.2962, 0.6773], ["O", 0.9947, 0.9949, 0.6321], ["O", 0.8407, 0.8382, 0.6869], ["O", 0.673, 0.3345, 0.9594], ["O", 0.7022, 0.2266, 0.7528], ["O", 0.3219, 0.65, 0.9635], ["O", 0.1677, 0.0098, 0.6797], ["Sc", 0.8572, 0.6364, 0.8081], ["Sc", 0.3655, 0.8208, 0.9413], ["Sc", 0.8278, 0.0017, 0.6539], ["O", 0.2952, 0.82, 0.6812], ["Sc", 0.3942, 0.1783, 0.8251], ["N", 0.3405, 0.6456, 0.63], ["O", 0.1259, 0.4535, 0.8548], ["O", 0.8604, 0.1174, 0.911], ["O", 0.3382, 0.1943, 0.9612], ["O", 0.6773, 0.8387, 0.9624], ["Sc", 0.1465, 0.5225, 0.9423], ["Ca", 0.9812, 0.0469, 0.7151], ["Ca", 0.1036, 0.9126, 0.9288], ["O", 0.8272, 0.2155, 0.8038], ["O", 0.3703, 0.309, 0.8567], ["O", 0.3927, 0.6722, 0.8002], ["O", 0.3477, 0.7944, 0.8565], ["N", 0.4814, 0.4729, 0.6319], ["N", 0.3342, 0.3148, 0.6834], ["Sc", 0.1685, 0.6339, 0.8784], ["O", 0.8375, 0.147, 0.9629], ["O", 0.6592, 0.9152, 0.8535], ["Sc", 0.4892, 0.3257, 0.6537], ["O", 0.3252, 0.1563, 0.6317], ["Sc", 0.4948, 0.7788, 0.8823], ["Sc", 0.3582, 0.9698, 0.8758], ["Sc", 0.1493, 0.6583, 0.7032], ["O", 0.0309, 0.8226, 0.8097], ["O", 0.825, 0.1525, 0.6299], ["O", 0.4332, 0.3581, 0.7981], ["O", 0.6707, 0.9965, 0.679]]}, "definitions": "The barrier for holes is the channel's valence edge less the insulator's, and that for electrons is the insulator's conduction edge less the channel's. By our own rule, the glass's valence edge passes over one filled level for every 20 anions, which in oxides usually puts it 0.2 to 0.7 eV under the highest, and with nitrogen can put it further. Its conduction edge passes over up to as many empty levels that are spread over fewer than ten atoms.", "run_times": ["r²SCAN and HSE06 on the channel's crystal (4 atoms): 11 s on 16 vCPUs (Intel Xeon).", "melt, quench and vibrations of the glass with PET-MAD, 6 runs (105 atoms): 922 to 1,402 s each on 4 vCPUs (AMD EPYC, Intel Xeon).", "r²SCAN relaxation of the glass in the DFT code, 6 runs (105 atoms): 171 to 815 s each on 16 vCPUs (AMD EPYC, Intel Xeon).", "levels of the glass in the DFT code, once with HSE06 and twice with dielectric-dependent PBE0, 6 runs (105 atoms): 298 to 610 s each on 16 vCPUs (AMD EPYC, Intel Xeon).", "melt and quench of the insulator on the channel with PET-MAD, 10 runs (291 atoms): 600 to 1,014 s each on 16 vCPUs (AMD EPYC, Intel Xeon).", "r²SCAN relaxation of the stack in the DFT code, 10 runs (381 atoms): 415 to 876 s each on 16 vCPUs (AMD EPYC, Intel Xeon)."]}